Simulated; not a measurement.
{"formula": "C4H6AuClN2", "space_group": "P-1", "property": "refractive index and optical absorption", "method": {"name": "r²SCAN+rVV10 by independent particles, moved to HSE06's gap, without excitons, local fields, phonons or spin–orbit coupling", "program": "dft", "known_error": "In our tests on three crystals of molecules or rare-gas atoms the refractive index was 6 to 9% too high, partly because their relaxed cells are denser than the measured ones."}, "notes": ["Local fields, which are strong in a molecule or a molecular ion, would lower the index most along its bonds, and can halve the birefringence. If p, d or f levels of Au form a band edge, spin–orbit coupling mixes them, which can brighten a weak or forbidden transition, though not one that parity forbids, and can shrink the spread between polarisations.", "The onsets rest on HSE06's gap, which is too narrow in such crystals, and leave out excitons, which lower a real edge and so take back much of that error, or reverse it. In our two tests, that gap lay 0.3 and 0.4 eV above the measured edge of absorption.", "Coordinates of k are in the reciprocal axes of the conventional cell.", "The remaining notes are on the crystal's structure and ground state.", "In a crystal of molecules, the gap in r²SCAN+rVV10 was typically 35 to 45% narrower than by G₀W₀ in our tests.", "With spin–orbit coupling a gap in r²SCAN+rVV10 is usually too narrow, so it needn't be nearer the real one than the gap without."], "caution": "Some of these results are doubtful; see the notes after them.", "structure": {"cell": {"a": 8.996, "b": 8.742, "c": 9.932, "alpha": 66.74, "beta": 81.02, "gamma": 61.16}, "sites": [["Au", "1a", 0, 0, 0], ["Au", "1f", 0.5, 0, 0.5], ["Au", "2i", 0.1949, 0.9709, 0.6809], ["C", "2i", 0.069, 0.2333, 0.1132], ["C", "2i", 0.1701, 0.4189, 0.1759], ["C", "2i", 0.2701, 0.1207, 0.9733], ["C", "2i", 0.3075, 0.2293, 0.016], ["C", "2i", 0.3308, 0.6327, 0.2654], ["C", "2i", 0.3435, 0.328, 0.6019], ["C", "2i", 0.3797, 0.8207, 0.3708], ["C", "2i", 0.3905, 0.4187, 0.6579], ["N", "2i", 0.1209, 0.1246, 0.0347], ["N", "2i", 0.1793, 0.2992, 0.1034], ["N", "2i", 0.4356, 0.6774, 0.3251], ["N", "2i", 0.4883, 0.1789, 0.5847], ["H", "2i", 0.0439, 0.7358, 0.824], ["H", "2i", 0.0389, 0.4966, 0.2009], ["H", "2i", 0.2172, 0.5154, 0.1023], ["H", "2i", 0.2034, 0.6893, 0.3058], ["H", "2i", 0.2191, 0.3585, 0.5722], ["H", "2i", 0.2475, 0.3323, 0.2779], ["H", "2i", 0.2474, 0.9152, 0.3753], ["H", "2i", 0.3357, 0.044, 0.902], ["H", "2i", 0.3184, 0.5418, 0.6857], ["H", "2i", 0.327, 0.6921, 0.1457], ["H", "2i", 0.3872, 0.4808, 0.3014], ["H", "2i", 0.4106, 0.2643, -0.0065], ["Cl", "2i", 0.016, 0.2257, 0.494], ["Cl", "2i", 0.3665, 0.7058, 0.8671]], "relaxed_in": "r²SCAN+rVV10", "starting_structure": "a measured one from the Crystallography Open Database"}, "values": {"refractive_index_at_long_wavelengths": 1.83, "electronic_permittivity": 3.35, "refractive_index_at_589_nm": 1.87, "refractive_index_at_589_nm_by_polarisation": {"at 55° from c": 1.79, "at 32° from b": 1.91, "at 18° from a": 1.92}, "birefringence_at_long_wavelengths": 0.116, "birefringence_at_589_nm": 0.13, "abbe_number": 28, "onset_of_direct_absorption_at_1_per_μm_eV": 4.48, "onset_above_band_gap_eV": 0.05, "onset_of_direct_absorption_at_10_per_μm_eV": 5.07, "direct_absorption_at_589_nm_per_μm": 0, "efficiency_of_an_ideal_solar_cell_0.5_μm_thick_by_direct_absorption_percent": 0.0}, "ground_state": {"method": "r²SCAN+rVV10", "program": "dft", "energy_above_hull_meV_per_atom": 242, "magnetic_order": "none"}, "notes_on_the_results": {"notes": ["Every transition is moved up by 0.86 eV, which makes the least direct gap 4.42 eV, as in HSE06. That is also its band gap.", "The transition across r²SCAN+rVV10's least direct gap, at the zone-boundary point k = (0, 0.5, 0), is weak: its Kane energy 2|p|²/m is 0.26 eV, as a mean over polarisations. The first transition at that point whose mean Kane energy is 1 eV or more lies 0.88 eV higher.", "Some polarisation reaches 1 per μm at 4.43 eV, and at 4.92 eV all of them do, a spread of 0.49 eV. The first polarisation lies at 27° from b and the last at 58° from b, 79° apart.", "Up to 11 eV, the mean ε₂, smoothed by 0.1 eV, has peaks of 4.6 at 6.3 eV, 4.6 at 7.4 eV, 3.2 at 8.3 eV and 2.2 at 9.9 eV.", "Spin–orbit coupling, which is left out, narrows the least direct gap by 0.17 eV, and may move the onsets by as much.", "The remaining notes are on the crystal's structure and ground state.", "Its volume ends 8% smaller and its cell's b ends 7% shorter than in the measured structure from which it began. The calculation leaves out thermal and zero-point expansion."]}, "run_times": {"this_property": ["HSE06 single point with band energies (56 atoms, 12 k-points, bands at 8 k-points): 35 s on 32 vCPUs (Intel Xeon).", "r²SCAN+rVV10 single point with independent-particle optics (56 atoms, 36 k-points, 261 bands, k·p interpolation between the k-points): 42 s on 16 vCPUs (AMD EPYC).", "r²SCAN+rVV10 single point with independent-particle optics (56 atoms, 36 k-points, 1 k-point for the optics, 88 empty bands): 37 s on 16 vCPUs (AMD EPYC).", "Together these used 40 vCPU-minutes."]}}